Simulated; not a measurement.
{"material": "MoB on 3C-SiC(001)", "family": "contacts to silicon carbide", "design": {"semiconductor": "3C-SiC", "face": "(001)", "contact": "MoB"}, "name": "MoB on 3C-SiC(001)", "semiconductor": "3C-SiC", "semiconductor_face": "(001)", "contact": "MoB", "contact_structure": "relaxed from COD 9008953", "contact_space_group": "I4_1/amd", "spin": "none, so any magnetic order is left out", "terminating_element": null, "segregated_element": null, "method": "Periodic cells of alternating semiconductor and contact, each with two interfaces and its own orientation of the contact, which takes the strain. The learned potential PET-MAD chose each cell's endings and arrangement. Our DFT code then relaxed all but the semiconductor's middle in r²SCAN (PAW, 480 eV). A barrier joins r²SCAN's Fermi level to the bulk's HSE06 band edges through the electrostatic potential in that middle, with spin–orbit coupling in the valence edge. It and the interface energy are means of the cell's two interfaces. The interface energy is against the bulk semiconductor and the strained contact, whose strain energy is the learned potential's, at the chemical potentials given, which are in the middle of any range that is left free, and against the pure element for any added atoms. That with no reservoir has each cell at the potentials that favour it least, of those that the two crystals allow. A relaxation has settled once its forces are under 0.12 eV/Å and the next step promises under 0.03 eV, or once they are under 0.35 eV/Å and two steps have gained under 0.03 eV.", "check_against_measurements": {"summary": "This method failed its comparison with measurements on such contacts. Against 8 published barriers of cleanly laid or reacted contacts on bare 6H-SiC, it was 0.39 eV off (root mean square), and 0.18 eV too high on average. Seven more, on oxygen-covered 3C-SiC, were 0.71 eV too low. Over all 15, the difference between two contacts was 0.51 eV off, which is worse than the 0.41 eV of predicting none, and had the right sign in only 12 of 23 pairs that differ by 0.2 eV or more. Most compounds, and interface energies, are unchecked. The calculated gaps are 0.11 to 0.14 eV under the measured ones in Hara's thesis (Kyoto University). So these values are this method's, and aren't known to be a real contact's.", "properties": {}}, "notes": ["with one cell, the barrier is that of the arrangement found, and another search could give a different one", "every interface is clean and at 0 K; the search lets the outer 3 to 4 Å of each crystal mix, which for a reactive metal can take up most or all of the contact, as that may be only 11 Å thick", "the search is short and can miss the lowest arrangement, and the barriers have no image lowering or band bending", "the k-mesh is shifted to leave out the zone's centre, so states at a band's very edge aren't sampled; a negative barrier means that the Fermi level lies in the band, and its size is rough", "VASP supplied the band edges' small steps from the k-mesh to the true extrema, and the spin–orbit shift"], "electron_barrier_eV": 1.07, "hole_barrier_eV": 1.15, "hse06_band_gap_eV": 2.22, "interface_energy_J_per_m2": 1.36, "interface_energy_with_no_reservoir_J_per_m2": 1.66, "values_are": "means over the cells", "cells_without_a_result": 0, "barrier_standard_error_eV": 0.27, "barrier_standard_error_is": "from the 0.27 eV by which such a contact's cells usually scatter", "chemical_potentials_against_the_elements_eV": {"Si": -0.36, "C": -0.36, "Mo": -0.53, "B": -0.53}, "cells": [{"contact_face": "(001)", "contact_strains_percent": [-1.2, -1.2], "area_angstrom2": 37.9, "formula": "C36B32Mo32Si40", "electron_barrier_eV": 1.07, "hole_barrier_eV": 1.15, "interface_energy_J_per_m2": 1.36, "k_mesh": [4, 4, 1], "largest_force_eV_per_angstrom": 0.064, "relaxation_settled": true, "thickest_mixed_layer_angstrom": 0.0, "contact_atoms": 64, "contact_atoms_over_3.6_angstrom_from_the_semiconductors": 48, "structure_from_the_learned_potential": {"lattice_angstrom": [[6.157, 0.0, 0.0], [0.0, 6.157, 0.0], [-1.536, -1.55, 39.165]], "species": ["Mo", "Mo", "Mo", "Mo", "B", "B", "B", "B", "B", "B", "B", "B", "Mo", "Mo", "Mo", "Mo", "Si", "Si", "Si", "Si", "C", "C", "C", "C", "Si", "Si", "Si", "Si", "C", "C", "C", "C", "Si", "Si", "Si", "Si", "C", "C", "C", "C", "Si", "Si", "Si", "Si", "C", "C", "C", "C", "Si", "Si", "Si", "Si", "C", "C", "C", "C", "Si", "Si", "Si", "Si", "C", "C", "C", "C", "Si", "Si", "Si", "Si", "C", "C", "C", "C", "Si", "Si", "Si", "Si", "C", "C", "C", "C", "Si", "Si", "Si", "Si", "C", "C", "C", "C", "Si", "Si", "Si", "Si", "Mo", "Mo", "Mo", "Mo", "B", "B", "B", "B", "B", "B", "B", "B", "Mo", "Mo", "Mo", "Mo", "Mo", "Mo", "Mo", "Mo", "B", "B", "B", "B", "B", "B", "B", "B", "Mo", "Mo", "Mo", "Mo", "Mo", "Mo", "Mo", "Mo", "B", "B", "B", "B", "B", "B", "B", "B", "Mo", "Mo", "Mo", "Mo"], "cartesian_positions_angstrom": [[3.075, 6.162, -14.951], [3.075, 3.084, -14.951], [6.153, 6.162, -14.951], [6.153, 3.084, -14.951], [1.534, 1.543, -14.208], [4.613, 1.543, -14.208], [1.534, 4.622, -14.208], [4.613, 4.622, -14.208], [4.614, 6.161, -13.224], [1.535, 6.161, -13.224], [1.535, 3.082, -13.224], [4.614, 3.082, -13.224], [6.155, 1.543, -12.472], [3.076, 1.543, -12.472], [3.076, 4.622, -12.472], [6.155, 4.622, -12.472], [4.619, 1.545, -10.372], [1.541, 1.546, -10.373], [4.619, 4.624, -10.372], [1.541, 4.624, -10.373], [4.617, 6.162, -9.256], [1.539, 3.084, -9.256], [1.539, 6.162, -9.258], [4.617, 3.084, -9.256], [3.078, 0.004, -8.178], [0.0, 0.004, -8.178], [3.078, 3.083, -8.178], [-0.0, 3.083, -8.178], [3.078, 4.622, -7.079], [-0.002, 4.622, -7.08], [3.078, 1.543, -7.08], [-0.001, 1.543, -7.08], [4.617, 4.62, -5.992], [4.618, 1.541, -5.993], [1.538, 4.62, -5.993], [1.539, 1.541, -5.994], [1.539, 0.002, -4.897], [1.539, 3.08, -4.897], [4.617, 0.002, -4.897], [4.617, 3.08, -4.897], [3.079, 3.079, -3.81], [3.079, 0.0, -3.81], [6.157, 3.079, -3.81], [6.157, 0.0, -3.81], [3.079, 4.618, -2.721], [3.079, 1.539, -2.721], [6.157, 4.618, -2.721], [6.157, 1.539, -2.721], [4.618, 1.539, -1.633], [4.618, 4.618, -1.633], [1.539, 1.539, -1.633], [1.539, 4.618, -1.633], [4.618, 3.079, -0.544], [4.618, 0.0, -0.544], [1.539, 3.079, -0.544], [1.539, 0.0, -0.544], [0.0, 0.0, 0.544], [0.0, 3.079, 0.544], [3.079, 0.0, 0.544], [3.079, 3.079, 0.544], [0.0, 1.539, 1.633], [0.0, 4.618, 1.633], [3.079, 1.539, 1.633], [3.079, 4.618, 1.633], [1.539, 4.618, 2.721], [1.539, 1.539, 2.721], [4.618, 4.618, 2.721], [4.618, 1.539, 2.721], [1.539, 0.0, 3.81], [1.539, 3.079, 3.81], [4.618, 0.0, 3.81], [4.618, 3.079, 3.81], [3.079, 3.077, 4.906], [3.079, -0.001, 4.905], [6.157, 3.077, 4.906], [6.157, -0.002, 4.905], [6.158, 4.616, 5.992], [3.079, 1.538, 5.992], [3.079, 4.616, 5.992], [0.001, 1.537, 5.992], [4.619, 1.536, 7.092], [4.618, 4.614, 7.092], [1.54, 1.536, 7.092], [1.54, 4.614, 7.092], [4.618, -0.003, 8.171], [4.618, 3.075, 8.171], [1.54, -0.004, 8.171], [1.539, 3.074, 8.171], [3.08, -0.003, 9.285], [6.158, -0.003, 9.285], [3.08, 3.076, 9.285], [6.158, 3.076, 9.285], [3.078, 4.616, 11.381], [6.156, 1.537, 11.38], [3.078, 1.537, 11.38], [6.156, 4.616, 11.38], [4.615, -0.004, 12.127], [4.615, 3.075, 12.127], [1.536, 3.075, 12.127], [1.536, -0.004, 12.127], [6.154, -0.001, 13.114], [3.076, 3.077, 13.114], [3.076, -0.001, 13.114], [6.154, 3.077, 13.114], [4.616, 4.618, 13.856], [1.537, 4.618, 13.856], [4.616, 1.539, 13.856], [1.537, 1.539, 13.856], [6.156, 3.076, 15.663], [6.156, -0.002, 15.663], [3.077, 3.076, 15.663], [3.077, -0.002, 15.663], [4.615, 4.614, 16.384], [4.615, 1.536, 16.384], [1.537, 4.614, 16.384], [1.537, 1.536, 16.384], [4.616, 3.074, 17.413], [4.616, -0.004, 17.413], [1.537, 3.074, 17.413], [1.537, -0.004, 17.413], [6.156, 4.614, 18.128], [6.156, 1.535, 18.128], [3.077, 4.614, 18.128], [3.077, 1.535, 18.128], [4.617, -0.004, 19.941], [4.617, 3.074, 19.941], [1.538, -0.004, 19.941], [1.538, 3.074, 19.941], [3.076, 4.612, 20.658], [3.076, 1.534, 20.658], [6.155, 4.612, 20.658], [6.155, 1.534, 20.658], [4.616, 4.613, 21.687], [4.616, 1.535, 21.687], [1.537, 4.613, 21.687], [1.537, 1.535, 21.687], [3.078, -0.004, 22.407], [3.078, 3.075, 22.407], [6.156, -0.004, 22.407], [6.156, 3.075, 22.407]]}, "structure_relaxed_in_r2scan": {"lattice_angstrom": [[6.157, 0.0, 0.0], [0.0, 6.157, 0.0], [-1.54, -1.543, 39.17]], "species": ["Mo", "Mo", "Mo", "Mo", "B", "B", "B", "B", "B", "B", "B", "B", "Mo", "Mo", "Mo", "Mo", "Si", "Si", "Si", "Si", "C", "C", "C", "C", "Si", "Si", "Si", "Si", "C", "C", "C", "C", "Si", "Si", "Si", "Si", "C", "C", "C", "C", "Si", "Si", "Si", "Si", "C", "C", "C", "C", "Si", "Si", "Si", "Si", "C", "C", "C", "C", "Si", "Si", "Si", "Si", "C", "C", "C", "C", "Si", "Si", "Si", "Si", "C", "C", "C", "C", "Si", "Si", "Si", "Si", "C", "C", "C", "C", "Si", "Si", "Si", "Si", "C", "C", "C", "C", "Si", "Si", "Si", "Si", "Mo", "Mo", "Mo", "Mo", "B", "B", "B", "B", "B", "B", "B", "B", "Mo", "Mo", "Mo", "Mo", "Mo", "Mo", "Mo", "Mo", "B", "B", "B", "B", "B", "B", "B", "B", "Mo", "Mo", "Mo", "Mo", "Mo", "Mo", "Mo", "Mo", "B", "B", "B", "B", "B", "B", "B", "B", "Mo", "Mo", "Mo", "Mo"], "cartesian_positions_angstrom": [[3.078, 6.158, -14.957], [3.078, 3.08, -14.957], [6.157, 6.158, -14.957], [6.156, 3.08, -14.957], [1.539, 1.541, -14.196], [4.617, 1.541, -14.196], [1.539, 4.619, -14.196], [4.617, 4.619, -14.196], [4.617, 6.158, -13.181], [1.538, 6.158, -13.181], [1.538, 3.08, -13.181], [4.617, 3.08, -13.181], [6.157, 1.54, -12.509], [3.078, 1.54, -12.509], [3.078, 4.619, -12.509], [6.157, 4.619, -12.509], [4.618, 1.539, -10.374], [1.539, 1.539, -10.374], [4.618, 4.618, -10.374], [1.539, 4.618, -10.374], [4.618, 6.157, -9.272], [1.539, 3.078, -9.272], [1.539, 6.157, -9.272], [4.618, 3.078, -9.272], [3.078, -0.0, -8.179], [-0.0, -0.0, -8.179], [3.078, 3.079, -8.179], [-0.0, 3.079, -8.178], [3.078, 4.618, -7.086], [-0.0, 4.618, -7.086], [3.078, 1.539, -7.087], [-0.0, 1.539, -7.087], [4.617, 4.618, -5.994], [4.618, 1.539, -5.995], [1.539, 4.618, -5.994], [1.539, 1.539, -5.995], [1.539, 0.0, -4.901], [1.539, 3.078, -4.901], [4.618, 0.0, -4.901], [4.618, 3.078, -4.901], [3.079, 3.079, -3.81], [3.079, 0.0, -3.81], [6.157, 3.079, -3.81], [6.157, 0.0, -3.81], [3.079, 4.618, -2.721], [3.079, 1.539, -2.721], [6.157, 4.618, -2.721], [6.157, 1.539, -2.721], [4.618, 1.539, -1.633], [4.618, 4.618, -1.633], [1.539, 1.539, -1.633], [1.539, 4.618, -1.633], [4.618, 3.079, -0.544], [4.618, 0.0, -0.544], [1.539, 3.079, -0.544], [1.539, 0.0, -0.544], [0.0, 0.0, 0.544], [0.0, 3.079, 0.544], [3.079, 0.0, 0.544], [3.079, 3.079, 0.544], [0.0, 1.539, 1.633], [0.0, 4.618, 1.633], [3.079, 1.539, 1.633], [3.079, 4.618, 1.633], [1.539, 4.618, 2.721], [1.539, 1.539, 2.721], [4.618, 4.618, 2.721], [4.618, 1.539, 2.721], [1.539, 0.0, 3.81], [1.539, 3.079, 3.81], [4.618, 0.0, 3.81], [4.618, 3.079, 3.81], [3.078, 3.078, 4.903], [3.078, -0.0, 4.903], [6.157, 3.078, 4.903], [6.157, -0.0, 4.903], [6.157, 4.617, 5.995], [3.078, 1.539, 5.995], [3.078, 4.617, 5.995], [-0.0, 1.539, 5.995], [4.618, 1.538, 7.087], [4.618, 4.618, 7.087], [1.539, 1.538, 7.087], [1.539, 4.617, 7.087], [4.618, -0.001, 8.181], [4.618, 3.078, 8.18], [1.539, -0.001, 8.181], [1.539, 3.078, 8.18], [3.078, -0.0, 9.283], [6.157, -0.0, 9.283], [3.078, 3.078, 9.282], [6.157, 3.078, 9.282], [3.078, 4.616, 11.417], [6.156, 1.538, 11.417], [3.078, 1.538, 11.417], [6.156, 4.616, 11.417], [4.617, -0.002, 12.088], [4.617, 3.077, 12.088], [1.538, 3.077, 12.088], [1.538, -0.002, 12.088], [6.156, -0.002, 13.104], [3.077, 3.077, 13.104], [3.077, -0.002, 13.104], [6.156, 3.077, 13.104], [4.616, 4.616, 13.865], [1.538, 4.616, 13.865], [4.616, 1.538, 13.865], [1.538, 1.538, 13.865], [6.156, 3.077, 15.644], [6.156, -0.002, 15.644], [3.077, 3.077, 15.644], [3.077, -0.002, 15.644], [4.616, 4.616, 16.383], [4.616, 1.537, 16.383], [1.538, 4.616, 16.383], [1.538, 1.537, 16.383], [4.616, 3.076, 17.4], [4.616, -0.002, 17.4], [1.538, 3.076, 17.4], [1.538, -0.002, 17.4], [6.156, 4.616, 18.125], [6.156, 1.537, 18.125], [3.077, 4.616, 18.125], [3.077, 1.537, 18.125], [4.616, -0.002, 19.955], [4.616, 3.076, 19.955], [1.538, -0.002, 19.955], [1.538, 3.076, 19.955], [3.077, 4.616, 20.68], [3.077, 1.537, 20.68], [6.156, 4.616, 20.68], [6.156, 1.537, 20.68], [4.616, 4.616, 21.697], [4.616, 1.537, 21.696], [1.538, 4.616, 21.697], [1.538, 1.537, 21.696], [3.077, -0.002, 22.435], [3.077, 3.076, 22.435], [6.156, -0.002, 22.435], [6.156, 3.076, 22.435]]}}], "notes_on_the_results": {"notes": ["the search could add or remove atoms at the chemical potentials given, as if from a reservoir, and the interface energy includes what that gained; had the two crystals been their only source, with pure elements left over, the same cells would give 1.66 J/m², or less if those elements reacted in turn"]}, "run_times": ["structure search with the learned potential PET-MAD, 2 runs (140 to 155 atoms): 874 to 1,053 s each on 16 vCPUs (AMD EPYC).", "r²SCAN relaxation in our DFT code (140 atoms): 94 s on 16 vCPUs (Intel Xeon).", "r²SCAN single point in our DFT code (140 atoms): 231 s on 16 vCPUs (AMD EPYC)."]}